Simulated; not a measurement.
{"formula": "SrCa2PN", "space_group": "P4/mmm", "property": "Seebeck coefficient against doping and temperature", "of": {"carriers": "electrons"}, "method": {"name": "Boltzmann equation at a constant relaxation time, on r²SCAN's bands with spin–orbit coupling", "program": "The DFT code and BoltzTraP2 26.3.1", "known_error": "In our tests on 18 doped crystals with gaps under 1 eV in r²SCAN, it missed 76 measured coefficients by 24 μV/K in the median, and nine in ten by under 100."}, "notes": ["BoltzTraP2 interpolated the bands from 141 k-points that symmetry leaves distinct, and misses further points near the edges by about 1 meV.", "Each mass is that of one parabolic band with as many electrons and the same conductivity or Seebeck coefficient. Those are of the electrons alone, and count the undoped crystal's own among them.", "The values without an axis are for grains of all orientations side by side.", "While one sign of carrier conducts, the coefficient depends on how the relaxation time changes with energy, and not on its length. The second set of values has scattering in proportion to the density of states, which in doped crystals missed measurements by more, nearly always falling short, and sometimes had the wrong sign.", "Doping only moves the Fermi level in the static crystal's bands, which is crude at 10²¹ per cm³. Phonon drag and polarons are left out, and whether the crystal can be so doped or so heated isn't calculated."], "caution": "Some of these results are doubtful; see the notes after them.", "values": {"net_doping_per_cm3": [1e+18, 1e+19, 1e+20, 1e+21], "seebeck_coefficient_microvolt_per_K": {"300 K": [-370, -184, -59, null], "600 K": [-468, -276, -119, null], "900 K": [-420, -339, -169, null]}, "seebeck_coefficient_with_scattering_by_density_of_states_microvolt_per_K": {"300 K": [-314, -136, -21, null], "600 K": [-405, -213, -56, null], "900 K": [-375, -264, -93, null]}, "seebeck_coefficient_by_axis_microvolt_per_K": {"a": {"300 K": [-375, -189, -73, null], "600 K": [-486, -295, -146, null], "900 K": [-413, -370, -201, null]}, "c": {"300 K": [-369, -182, -54, null], "600 K": [-462, -268, -106, null], "900 K": [-423, -324, -151, null]}}, "conductivity_over_relaxation_time_1e18_per_ohm_m_s": {"300 K": [0.097, 0.94, 7.8, null], "600 K": [0.086, 0.85, 7.4, null], "900 K": [0.097, 0.77, 7.0, null]}, "conductivity_over_relaxation_time_by_axis_1e18_per_ohm_m_s": {"a": {"300 K": [0.038, 0.37, 3.5, null], "600 K": [0.037, 0.36, 3.6, null], "900 K": [0.048, 0.37, 3.8, null]}, "c": {"300 K": [0.22, 2.1, 16, null], "600 K": [0.19, 1.8, 15, null], "900 K": [0.2, 1.6, 13, null]}}, "undoped_seebeck_coefficient_microvolt_per_K": {"600 K": -114, "900 K": -98}, "undoped_seebeck_coefficient_with_scattering_by_density_of_states_microvolt_per_K": {"600 K": -147, "900 K": -151}, "undoped_seebeck_coefficient_by_axis_microvolt_per_K": {"a": {"600 K": 17, "900 K": -10}, "c": {"600 K": -178, "900 K": -148}}, "undoped_conductivity_over_relaxation_time_1e18_per_ohm_m_s": {"600 K": 0.0028, "900 K": 0.055}, "undoped_conductivity_over_relaxation_time_by_axis_1e18_per_ohm_m_s": {"a": {"600 K": 0.0014, "900 K": 0.03}, "c": {"600 K": 0.0057, "900 K": 0.1}}, "undoped_carriers_of_each_sign_per_cm3": {"600 K": 1.9e+16, "900 K": 4.2e+17}, "fermi_level_above_the_conduction_band_bottom_eV": {"300 K": [-0.05, 0.03, 0.18, null], "600 K": [-0.15, -0.03, 0.16, null], "900 K": [-0.27, -0.1, 0.12, null]}, "conductivity_mass_in_electron_masses": {"300 K": [0.29, 0.3, 0.36, null], "600 K": [0.33, 0.33, 0.38, null], "900 K": [0.36, 0.37, 0.4, null]}, "seebeck_mass_in_electron_masses": {"300 K": [0.38, 0.39, 0.43, null], "600 K": [0.41, 0.42, 0.48, null], "900 K": [0.46, 0.47, 0.52, null]}, "highest_power_factor_over_relaxation_time_1e10_W_per_m_K2_s": {"300 K": 3.4, "600 K": 12, "900 K": 24}, "doping_at_that_power_factor_per_cm3": {"300 K": 2e+19, "600 K": 4e+20, "900 K": 5e+20}, "seebeck_coefficient_at_that_power_factor_microvolt_per_K": {"300 K": -132, "600 K": -71, "900 K": -94}, "with_a_coefficient_of_at_least_100_microvolt_per_K": {"highest_power_factor_over_relaxation_time_1e10_W_per_m_K2_s": {"600 K": 11, "900 K": 23}, "doping_at_that_power_factor_per_cm3": {"600 K": 2e+20, "900 K": 4e+20}, "seebeck_coefficient_at_that_power_factor_microvolt_per_K": {"600 K": -101, "900 K": -102}}, "gap_of_these_bands_eV": 0.72}, "structure": {"cell": {"a": 4.726, "c": 5.028}, "sites": [["Sr", "1a", 0, 0, 0], ["Ca", "2e", 0, 0.5, 0.5], ["P", "1c", 0.5, 0.5, 0], ["N", "1b", 0, 0, 0.5]], "relaxed_in": "r²SCAN", "starting_structure": "a calculated one from the Alexandria database"}, "ground_state": {"method": "r²SCAN", "program": "dft", "energy_above_hull_meV_per_atom": 57, "magnetic_order": "none"}, "notes_on_the_results": {"notes": ["The undoped crystal's own electrons and holes change the coefficient by 10 μV/K or more up to 10¹⁸ per cm³ at 900 K, and the second set's often at heavier doping and lower temperature too. Those values hang on the gap, and on giving electrons and holes the same relaxation time. r²SCAN usually makes a gap too narrow. HSE06 gives these bands a gap of 1.17 eV.", "The bands have a gap of 0.72 eV, against a gap of 0.72 eV without spin–orbit coupling.", "Within 0.3 eV of their bottom, the conduction bands have minima at Γ (one valley) and at Γ (one valley, 0.21 eV higher).", "The undoped values hang on the gap, and the coefficient above all on the assumption that electrons and holes have the same relaxation time. At 600 K they hold only for a perfect crystal, since a real one's defects can outnumber so few carriers. At 300 K the gap is too wide for the sums to give them.", "A null Seebeck coefficient at one doping is where the Fermi level would lie over 0.5 eV beyond the gap, which wasn't calculated.", "The highest power factor is sought among the dopings of 10¹⁷ to 10²¹ per cm³ that give the coefficient the carriers' own sign, and leave the Fermi level within 0.5 eV of the gap. At 600 and 900 K its coefficient is under 100 μV/K in size, so the carriers' own conduction of heat would leave a poor thermoelectric.", "The remaining notes are on the crystal's structure and ground state.", "At its size, the gap in r²SCAN is typically 20 to 40% too narrow, by our tests, and can be under half the real one."]}, "run_times": {"this_property": ["r²SCAN+SOC single point with band energies, 4 runs (5 atoms, 150 k-points): from 23 s (bands at 38 k-points) to 27 s (bands at 35 k-points) on 4 vCPUs (Intel Xeon), summing to 98 s.", "BoltzTraP2, band interpolation and Boltzmann transport (5 atoms, 10 bands, 141 irreducible k-points): 18 s on 4 vCPUs (AMD EPYC).", "BoltzTraP2, band interpolation and search for valleys (5 atoms, 10 bands, 141 irreducible k-points): 16 s on 4 vCPUs (AMD EPYC).", "Together these used 8.8 vCPU-minutes."]}}